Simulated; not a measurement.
{"formula": "TiRhPtZn", "space_group": "I-4m2", "property": "orbital make-up of the electronic states", "method": {"name": "r²SCAN, with Löwdin's projections of the states", "program": "our DFT code", "known_error": "In our tests on 61 crystals, our DFT code and VASP agreed within 0.05 eV on a centre and 1 point on a share nine times in ten, but another choice of orbitals often changes a share by 10 to 60% of itself, and typically moves a centre by 0.1 eV, or by 0.3 for an early metal's d and 0.7 for a metal's p."}, "notes": ["Our DFT code projects the states on free atoms' orbitals, made orthogonal by Löwdin's method, and our own script averages over energy, so counts and shares are approximate.", "A shell's centre is the mean energy of the middle 80% of its filled states, over all its element's atoms, and its marks are the means around their 10% and 90% points. Its count includes its share of the bonds, so a formally empty shell has one too.", "In our tests against measurement (in arXiv:1505.05245 and arXiv:2007.11150), r²SCAN put the d states of Zn and Cd 1.6 to 3.2 eV too high.", "Energies are from the Fermi level, and states are counted down to −12 eV, or −17 for Ti 3d and Zn 3d. A shell may have gaps between its marks, so its centre is a mean and needn't be a level. Weight in a distant band can pull a mark far out, and the centre too.", "Densities of states are of both spins, and are converged to about 5%, except beside narrow peaks and in dips. Those at the Fermi level are averaged over about 0.1 eV, so beside a steep edge they take in its tail.", "The rest of the states lies in shells that aren't named, such as most elements' outer s, or in no orbital, as between the atoms. Most metals' empty p shells aren't projected on, so their neighbours' counts and shares take in part of that weight.", "These states are calculated without spin–orbit coupling, which would split Pt 5d."], "structure": {"cell": {"a": 4.046, "c": 6.973}, "sites": [["Ti", "2a", 0, 0, 0], ["Rh", "2c", 0, 0.5, 0.25], ["Pt", "2d", 0, 0.5, 0.75], ["Zn", "2b", 0, 0, 0.5]], "relaxed_in": "r²SCAN", "starting_structure": "a calculated one from the Alexandria database"}, "values": {"filled_shells": {"Ti 3d": {"electrons_per_atom": 2.8, "centre_eV": -2.73, "lower_mark_eV": -5.7, "upper_mark_eV": -0.5}, "Rh 4d": {"electrons_per_atom": 8.5, "centre_eV": -2.83, "lower_mark_eV": -5.2, "upper_mark_eV": -1.5}, "Pt 5d": {"electrons_per_atom": 9.0, "centre_eV": -4.12, "lower_mark_eV": -6.0, "upper_mark_eV": -2.0}, "Zn 3d": {"electrons_per_atom": 10.0, "centre_eV": -7.47, "lower_mark_eV": -7.7, "upper_mark_eV": -6.5}}, "states_at_the_fermi_level_per_eV_per_atom": 0.32, "mean_states_per_eV_per_atom_in_ranges_from_the_fermi_level": {"−1.5 to 0 eV": 0.47, "−0.3 to 0 eV": 0.31, "0 to 0.3 eV": 0.35, "0 to 1.5 eV": 0.81}, "shares_at_the_fermi_level_percent": {"Ti 3d": 47, "Rh 4d": 18, "Pt 5d": 10, "Zn 3d": 1, "the rest": 25}, "states_at_the_fermi_level_per_eV_per_atom_of_its_element": {"Ti 3d": 0.6, "Rh 4d": 0.22, "Pt 5d": 0.12, "Zn 3d": 0.008}}, "ground_state": {"method": "r²SCAN", "program": "our DFT code", "energy_above_hull_meV_per_atom": 0, "magnetic_order": "none"}, "notes_on_the_results": {"notes": ["Within 1.5 eV of the Fermi level the density of states, per eV and atom and averaged over about 0.1 eV, is highest (2.02) at the upper end of that range. Within 1.5 eV of the Fermi level it is lowest (0.31) at −0.20 eV."]}, "run_times": {"this_property": ["Our DFT code, r²SCAN single point with density of states (4 atoms, 10×10×10 k-mesh, 19×19×19 k-mesh for the density of states): 44 s on 4 vCPUs (AMD EPYC)."]}}